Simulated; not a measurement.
{"material": "amorphous B₆₄Al₂₀Mg₁₆ oxide", "family": "silicate glasses and oxynitrides", "design": {"base": "B", "second": "Al", "second_percent": 20, "third": "Mg", "third_percent": 16, "fourth": null, "fourth_percent": 0, "nitrogen": 0}, "nominal_atomic_percent": {"Al": 8.26, "B": 26.45, "Mg": 6.61, "O": 58.68}, "method": "One cell of this glass, which learned potentials quenched from the melt and DFT then relaxed. One cell's values scatter about the glass's. Springs kept the hot anions from pairing. So fast a quench leaves more disorder than a real glass has, and the composition may really crystallise or unmix. VASP then calculated the cells in r²SCAN+rVV10 at one k-point, without spin. A cell counts as relaxed if no force is over 0.15 eV/Å. A learned potential proposes how the ions follow a strain or a field, and directions in which it slides are pinned. That can leave one cell's modulus a fifth too high. The moduli are Voigt's averages, an upper bound. Neighbours are counted within 1.32 times the cation's usual distance to its three nearest anions, and their means are over the cations. The mean bond length averages each kind of bond's median. The formation energy is from the elements' crystals and molecules, whose runs had their own cutoff and k-meshes, with no correction. The electrons' responses are plain r²SCAN's. The spectrum is of independent electrons on a finer mesh, with the empty bands raised by HSE06's shift. Tauc's line is fitted where α is 30,000 to 200,000 per cm, and no gap is given where it ends well below the cells' lowest transitions. The index is at 633 nm, from ε∞ in a finite field, with that spectrum's dispersion.", "check_against_measurements": {"summary": "Against measurements on dense films and bulk glasses of oxides and oxynitrides, this method's mean error, and its root-mean-square error in a change, were: density 1% low and 5% (45 cases); Young's modulus 18% low and 21% (29 cases); index 1% high and 3% (34 cases); dielectric constant κ 3% low and 37% (76 cases); Tauc gap 13% low and 23% (31 cases, and 1 with no value). Over amorphous materials of all sorts, they were 1% high and 2% for 50 bond lengths, and 1% high and 13% for 53 coordination numbers. No formation energy or thermal conductivity was compared.", "properties": {"density": {"bar": "met", "least_change_taken_as_resolved": "12%"}, "Young's modulus": {"bar": "missed, with an error in a change of 21% (23% among films), against a bar of 11% and 64% for predicting no change", "least_change_taken_as_resolved": "26%"}, "refractive index": {"bar": "missed, with an error in a change of 4.1% among films, against a bar of 3.5% and 19% for predicting no change", "least_change_taken_as_resolved": "7%"}, "dielectric constant κ": {"bar": "missed, with an error in a change of 37% (45% among films), against a bar of 15% and 90% for predicting no change", "least_change_taken_as_resolved": "57%"}, "Tauc gap": {"bar": "missed, with an error in a change of 23%, against a bar of 9% and 39% for predicting no change", "least_change_taken_as_resolved": "26%"}, "mean bond length": {"bar": "missed, with an error in a change of 2.7% among films, against a bar of 2% and 22% for predicting no change", "least_change_taken_as_resolved": "4%"}, "mean coordination number": {"bar": "missed, with an error in a change of 13% (15% among films), against a bar of 10% and 69% for predicting no change", "least_change_taken_as_resolved": "17%"}}}, "atoms_in_the_cell": {"Al": 8, "B": 26, "Mg": 6, "O": 57}, "density_g_per_cm3": 2.367, "youngs_modulus_gpa": 74.293, "mean_coordination": 3.75, "mean_bond_length_angstrom": 1.624, "formation_energy_ev_per_atom": -2.748, "static_dielectric_constant": 5.146, "refractive_index": 1.548, "tauc_gap_ev": 7.291, "bulk_modulus_gpa": 53.821, "shear_modulus_gpa": 29.25, "electronic_dielectric_constant": 2.368, "hse06_gap_between_levels_at_gamma_ev": 6.199, "failures": [], "structure_from_the_learned_potential": {"cubic_cell_side_angstrom": 10.344, "positions_angstrom": {"Al": [[5.484, 3.916, 9.74], [2.331, 2.863, 0.105], [3.344, 2.532, 7.967], [7.871, 6.161, 5.132], [9.413, 0.821, 5.224], [0.186, 4.699, 1.119], [4.889, 0.256, 3.704], [8.2, 9.966, 2.23]], "B": [[5.121, 4.511, 2.977], [7.658, 1.911, 3.45], [4.919, 1.151, 6.288], [7.719, 0.093, 7.157], [5.976, 9.907, 1.16], [9.764, 2.489, 9.566], [9.005, 4.805, 9.005], [5.614, 2.779, 4.64], [0.931, 8.844, 5.447], [0.347, 9.446, 0.56], [2.734, 1.787, 2.682], [3.345, 6.727, 5.759], [1.959, 9.099, 7.597], [6.379, 5.674, 1.284], [2.935, 8.652, 4.07], [8.999, 4.056, 3.584], [7.393, 2.302, 0.755], [1.132, 0.687, 8.997], [1.252, 2.456, 4.455], [7.099, 4.965, 7.534], [7.512, 7.36, 2.782], [8.915, 8.545, 6.08], [4.183, 7.891, 7.782], [2.53, 4.296, 5.66], [1.369, 7.236, 1.644], [2.872, 5.308, 1.781]], "Mg": [[2.957, 9.869, 1.139], [5.217, 9.987, 8.805], [10.109, 1.887, 1.922], [8.651, 10.294, 9.708], [7.698, 2.382, 8.048], [9.025, 7.224, 0.672]], "O": [[0.349, 2.946, 0.244], [2.02, 4.483, 1.031], [9.952, 9.428, 5.563], [4.96, 0.09, 5.476], [9.012, 7.273, 5.861], [3.121, 8.772, 8.233], [6.431, 3.906, 8.21], [6.259, 1.844, 3.816], [1.402, 1.93, 3.138], [5.37, 2.416, 5.932], [1.557, 8.944, 4.27], [9.4, 3.535, 8.572], [7.897, 9.158, 6.749], [5.799, 5.463, 0.112], [0.444, 1.822, 5.298], [3.738, 1.615, 3.526], [6.879, 5.271, 6.27], [4.836, 9.935, 0.44], [1.506, 8.3, 6.543], [3.577, 7.735, 4.825], [5.385, 8.201, 8.178], [10.086, 1.234, 8.973], [7.899, 1.89, 1.975], [1.889, 3.615, 4.641], [3.581, 9.407, 3.135], [7.1, 0.405, 8.33], [8.302, 2.976, 4.121], [1.333, 8.578, 1.394], [3.826, 6.802, 7.016], [8.427, 0.625, 3.769], [8.331, 2.156, 10.078], [7.249, 9.846, 0.622], [8.504, 8.275, 2.585], [0.274, 6.442, 1.628], [9.813, 0.021, 1.42], [2.727, 5.603, 5.308], [3.822, 3.424, 9.468], [5.148, 3.97, 4.221], [2.894, 3.671, 6.786], [7.21, 6.768, 1.495], [8.154, 5.534, 8.243], [9.755, 3.816, 2.444], [1.247, 10.21, 7.83], [6.286, 4.823, 2.369], [6.124, 9.978, 2.546], [2.843, 1.686, 1.322], [6.158, 2.68, 0.461], [9.806, 8.715, 10.071], [8.277, 1.177, 6.513], [3.928, 4.702, 2.348], [1.361, 10.284, 10.236], [2.068, 1.831, 8.972], [2.614, 6.643, 1.896], [4.402, 1.138, 7.588], [9.41, 5.314, 10.194], [8.976, 5.229, 4.173], [6.93, 7.016, 3.916]]}}, "structure_relaxed_by_dft": {"cubic_cell_side_angstrom": 10.294, "positions_angstrom": {"Al": [[5.424, 3.923, 9.722], [2.294, 2.862, 0.09], [3.331, 2.543, 7.918], [7.803, 6.154, 5.115], [9.389, 0.785, 5.215], [0.17, 4.684, 1.105], [4.891, 0.266, 3.685], [8.166, 9.936, 2.208]], "B": [[5.079, 4.481, 3.014], [7.632, 1.896, 3.441], [4.927, 1.126, 6.287], [7.655, 0.074, 7.131], [5.952, 9.829, 1.143], [9.687, 2.472, 9.479], [8.921, 4.796, 8.951], [5.633, 2.762, 4.666], [0.946, 8.767, 5.421], [0.353, 9.404, 0.536], [2.728, 1.78, 2.664], [3.37, 6.696, 5.709], [2.008, 9.043, 7.543], [6.323, 5.67, 1.322], [2.952, 8.614, 4.032], [8.938, 4.06, 3.556], [7.342, 2.285, 0.742], [1.134, 0.69, 8.913], [1.241, 2.435, 4.434], [7.01, 4.979, 7.504], [7.479, 7.366, 2.795], [8.895, 8.461, 6.106], [4.239, 7.807, 7.746], [2.526, 4.289, 5.592], [1.358, 7.211, 1.65], [2.847, 5.277, 1.809]], "Mg": [[2.94, 9.825, 1.118], [5.143, 9.896, 8.758], [10.066, 1.881, 1.901], [8.601, 10.229, 9.627], [7.593, 2.379, 7.95], [8.959, 7.195, 0.649]], "O": [[0.328, 2.937, 0.216], [1.997, 4.463, 1.038], [9.921, 9.346, 5.553], [4.953, 0.076, 5.459], [8.991, 7.188, 5.884], [3.184, 8.734, 8.176], [6.356, 3.917, 8.198], [6.233, 1.825, 3.804], [1.389, 1.901, 3.118], [5.454, 2.38, 5.969], [1.569, 8.889, 4.239], [9.307, 3.529, 8.493], [7.894, 9.076, 6.797], [5.713, 5.46, 0.162], [0.466, 1.782, 5.295], [3.73, 1.614, 3.515], [6.8, 5.261, 6.231], [4.805, 9.865, 0.431], [1.538, 8.219, 6.512], [3.61, 7.72, 4.8], [5.437, 8.101, 8.17], [10.023, 1.215, 8.884], [7.862, 1.855, 1.958], [1.839, 3.622, 4.593], [3.583, 9.375, 3.091], [7.001, 0.416, 8.276], [8.255, 2.977, 4.109], [1.336, 8.55, 1.381], [3.855, 6.736, 6.971], [8.412, 0.621, 3.757], [8.26, 2.129, 9.998], [7.222, 9.772, 0.596], [8.491, 8.255, 2.577], [0.259, 6.423, 1.608], [9.77, 0.035, 1.38], [2.724, 5.597, 5.238], [3.771, 3.44, 9.423], [5.123, 3.934, 4.258], [2.921, 3.653, 6.702], [7.169, 6.755, 1.515], [8.064, 5.547, 8.217], [9.701, 3.795, 2.424], [1.295, 10.163, 7.748], [6.244, 4.822, 2.413], [6.119, 9.921, 2.53], [2.834, 1.688, 1.302], [6.107, 2.689, 0.483], [9.764, 8.664, 9.989], [8.222, 1.144, 6.467], [3.883, 4.659, 2.393], [1.368, 10.239, 10.152], [2.037, 1.853, 8.897], [2.597, 6.616, 1.932], [4.364, 1.125, 7.568], [9.325, 5.282, 10.153], [8.887, 5.247, 4.115], [6.877, 7.068, 3.939]]}}, "run_times": ["melt and quench on the learned potential PET-MAD-S 1.6 (with VASP's single points, to correct its pressure), 6 runs (97 to 102 atoms): 4,592 to 4,850 s each on 4 vCPUs (AMD EPYC).", "r²SCAN+rVV10 relaxation in VASP, 6 runs (97 to 102 atoms): 261 to 465 s each on 16 vCPUs (AMD EPYC).", "r²SCAN response to a field in VASP, 4 runs (97 to 102 atoms): 916 to 1,209 s each on 16 vCPUs (AMD EPYC).", "r²SCAN+rVV10 force constants in VASP, 4 runs (97 to 102 atoms): 454 to 2,286 s each on 16 vCPUs (AMD EPYC, Intel Xeon).", "r²SCAN+rVV10 elastic constants in VASP, 5 runs (97 to 102 atoms): 684 to 1,488 s each on 16 vCPUs (AMD EPYC, Intel Xeon).", "HSE06 levels in VASP, 4 runs (97 to 102 atoms): 78 to 155 s each on 16 vCPUs (AMD EPYC, Intel Xeon).", "r²SCAN optical spectrum in VASP, 4 runs (97 to 102 atoms): 231 to 374 s each on 16 vCPUs (AMD EPYC).", "r²SCAN response to a field in VASP (again, by damped steps, as the Born charges had missed their sum rule) (97 atoms): 844 s on 16 vCPUs (Intel Xeon).", "r²SCAN+rVV10 elastic constants in VASP, with no result: 898 s on 16 vCPUs (Intel Xeon)."]}